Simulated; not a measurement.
{"formula": "CaFeF5", "space_group": "P2_1/c", "property": "lattice thermal conductivity", "of": {"temperature_K": 300}, "method": {"name": "the phonons' Boltzmann equation with three-phonon, four-phonon and isotope scattering but none by spins, and wave-like tunnelling between branches, on forces from r²SCAN+U", "program": "The DFT code, phono3py 4.13 and FourPhonon 1.3, with our own scripts for the force constants", "known_error": "In our test of r²SCAN near 300 K on 7 crystals with such strongly damped phonons, it was typically a factor of 1.4 from the measured value, and mostly too low. None of those was a metal or a magnet, or held hydrogen."}, "notes": ["The conductivity is a mean over directions, for the perfect lattice as it is at 0 K, whether or not that survives to this temperature.", "The force constants were fitted to the forces in 70 randomly displaced supercells, with Born charges found by perturbation theory with PBEsol+U, on the crystal as relaxed in that, with a U of 3.5 eV on Fe.", "The forces are those of the antiferromagnetic state that was calculated, at 0 K. Heat that the spins carry is left out, and so is their scattering of phonons. That scattering would lower the lattice's part, above all where the spins are disordered. In our test at 300 K, MnF₂, MnO and MnTe, and NiO and Fe₂O₃ with a U, came out at 0.7 to 1.4 times their measured conductivities, but Cr₂O₃ at 3.4 times.", "The strongest bonds set the cubic forces' share, which says little of a loosely held atom.", "The carriers' medians are weighted by the heat that each mode carries, and that of the free path needn't be the product of the other two. These medians follow whichever modes still carry the heat, so more scattering can raise them.", "Branches are counted from the lowest at each wavevector.", "The phonons' mesh has 225 wavevectors, and a listed mode's share of the heat is that of all its equivalent wavevectors together. The modes nearest Γ also stand for the longer waves that the mesh misses, so their shares, and those of the lowest frequencies, depend on the mesh. The four-phonon rates are sampled at random, so the lifetime and share of a mode that is scattered mostly that way can be far off.", "Tunnelling between branches is in the conductivity, and is left out of the shares of the heat and of the medians.", "An element's sites are numbered in the order in which the structure lists them.", "The heat capacity and the diffusivity too are the vibrations' alone.", "Wavevectors q are in the reciprocal axes of the conventional cell.", "The remaining notes are on the crystal's structure and ground state.", "In our tests on five chlorides and bromides, the gap in r²SCAN with a U was up to 1.5 eV too narrow. We have tested no fluoride, whose gap may be several eV too narrow.", "r²SCAN+U can choose the wrong magnetic order, or give one to a crystal that really has none."], "caution": "Some of these results are doubtful; see the notes after them.", "values": {"conductivity_W_per_m_K": 1.8, "conductivity_by_axis_W_per_m_K": {"a": 1.7, "b": 1.9, "c": 1.9}, "isotopically_pure_conductivity_W_per_m_K": 1.8, "conductivity_in_100_nm_grains_W_per_m_K": 1.7, "conductivity_by_axis_within_one_100_nm_grain_W_per_m_K": {"a": 1.5, "b": 1.7, "c": 1.8}, "frequency_below_which_heat_is_carried_in_100_nm_grains_cm-1": {"50%": 61, "90%": 346}, "percent_of_heat_by_the_lowest_three_branches_in_100_nm_grains": 51, "lattice_thermal_diffusivity_mm2_per_s": 0.74, "isochoric_heat_capacity_MJ_per_m3_K": 2.48, "heat_carriers": {"median_free_path_nm": 10, "median_speed_km_per_s": 2.4, "median_lifetime_ps": 3.0, "percent_of_heat_capacity_that_carries_half_the_heat": 0.53}, "frequency_below_which_heat_is_carried_cm-1": {"50%": 44, "90%": 309}, "percent_of_heat_by_frequency_cm-1": {"0 to 50": 52, "50 to 100": 15, "100 to 150": 8, "150 to 200": 5, "200 to 250": 6, "250 to 300": 4, "300 to 350": 2, "350 to 400": 2, "400 to 450": 2, "over 450": 4}, "percent_of_heat_by_branch": {"1": 34, "2": 18, "3": 7, "4": 1, "5": 1, "6": 1, "7 to 84": 37}, "modes_that_carry_the_most_heat": [{"branch": 1, "at": "q = (0, 1/5, 0)", "equivalent_wavevectors": 2, "frequency_cm-1": 21, "speed_km_per_s": 3.2, "lifetime_ps": 31, "percent_of_heat": 4.2}, {"branch": 1, "at": "q = (0, 0, 1/5)", "equivalent_wavevectors": 2, "frequency_cm-1": 24, "speed_km_per_s": 3.1, "lifetime_ps": 23, "percent_of_heat": 4.1}, {"branch": 2, "at": "q = (1/9, 1/5, 0)", "equivalent_wavevectors": 4, "frequency_cm-1": 25, "speed_km_per_s": 2.8, "lifetime_ps": 19, "percent_of_heat": 3.8}, {"branch": 1, "at": "q = (0, 1/5, 1/5)", "equivalent_wavevectors": 4, "frequency_cm-1": 31, "speed_km_per_s": 3.2, "lifetime_ps": 11, "percent_of_heat": 3.5}, {"branch": 3, "at": "q = (0, 1/5, 0)", "equivalent_wavevectors": 2, "frequency_cm-1": 35, "speed_km_per_s": 4.9, "lifetime_ps": 8.9, "percent_of_heat": 2.9}, {"branch": 1, "at": "q = (1/9, 1/5, −1/5)", "equivalent_wavevectors": 4, "frequency_cm-1": 27, "speed_km_per_s": 3.1, "lifetime_ps": 9.8, "percent_of_heat": 2.8}, {"branch": 1, "at": "q = (1/9, 1/5, 0)", "equivalent_wavevectors": 4, "frequency_cm-1": 19, "speed_km_per_s": 2.0, "lifetime_ps": 24, "percent_of_heat": 2.5}, {"branch": 1, "at": "q = (1/9, 0, 0)", "equivalent_wavevectors": 2, "frequency_cm-1": 14, "speed_km_per_s": 2.0, "lifetime_ps": 42, "percent_of_heat": 2.4}], "heat_capacity_weighted_anharmonic_linewidth_percent_of_frequency": 6.1, "that_linewidth_without_four_phonon_scattering_percent": 4.0, "cubic_forces_at_classical_thermal_displacements_percent_of_harmonic": 20, "four_phonon_percent_of_heat_carrying_phonons_scattering": 24, "tunnelling_percent_of_conductivity": 43}, "structure": {"cell": {"a": 5.494, "b": 10.118, "c": 7.601, "beta": 109.8}, "sites": [["Ca", "4e", 0.0308, 0.02, 0.2549], ["Fe", "4e", 0.3934, 0.2457, 0.6], ["F", "4e", 0.104, 0.1196, 0.5551], ["F", "4e", 0.1434, 0.1117, 1.0036], ["F", "4e", 0.3254, 0.64, 0.3615], ["F", "4e", 0.3467, 0.2023, 0.3371], ["F", "4e", 0.3867, 0.6004, 0.8089]], "relaxed_in": "r²SCAN+U (U = 2.5 eV on Fe)", "starting_structure": "a calculated one from the Open Quantum Materials Database"}, "ground_state": {"method": "r²SCAN+U", "program": "dft", "energy_above_hull_meV_per_atom": 15, "magnetic_order": "antiferromagnetic"}, "notes_on_the_results": {"notes": ["The conductivity would be 25% higher without four-phonon scattering, and unchanged in the relaxation-time approximation.", "Our own correction for the longest sound waves, which phono3py's mesh samples poorly, gives 9% of the conductivity.", "The grains' walls are taken to scatter every phonon. The conductivity in grains includes 0.79 W/(m K) of tunnelling, which was calculated again with the walls' scattering added to the modes' widths. The values by axis within one grain include tunnelling.", "Tunnelling isn't calculated again for the mean values without four-phonon scattering and with one isotope of each element, but is held at 0.79 W/(m K).", "By the fitted force constants, the lowest optical mode at Γ is 53 cm⁻¹, with 93% of its kinetic energy on F (34% on F3 and 31% on F5); and the lowest mode of the waves that double the cell, at q = (1/2, 0, 0), is 50 cm⁻¹, moving the atoms mostly along c, with 42% of its kinetic energy on F (12% on F1 and 11% on F2), 32% on Fe and 27% on Ca. A mode can be low because its atoms are heavy, so these shares needn't show which atom is held most loosely.", "At 300 K its phonons are strongly damped. Heat then also shifts their frequencies, which is left out, and can change the value by a third or more.", "A separate calculation of its harmonic spectrum, by frozen waves, found no imaginary mode at its own wavevectors.", "The remaining notes are on the crystal's structure and ground state.", "The crystal's relaxation moved far from the starting structure."]}, "run_times": {"this_property": ["Drawing of randomly displaced supercells: 3 s on 4 vCPUs (AMD EPYC).", "r²SCAN+U single point, 74 runs (spin-polarised): from 16 s (84 atoms, 3 k-points) to 2.8 min (140 atoms, 6 k-points) on 16 vCPUs, summing to 60 min.", "PBEsol+U single point (28 atoms, 24 k-points, spin-polarised): 54 s on 4 vCPUs (Intel Xeon).", "PBEsol+U single point (28 atoms, 108 k-points, spin-polarised): 41 s on 16 vCPUs (Intel Xeon).", "PBEsol+U relaxation (28 atoms, 24 k-points, spin-polarised, 5 steps): 24 s on 16 vCPUs (Intel Xeon).", "PBEsol+U single point with band energies, 2 runs (28 atoms, 108 k-points, spin-polarised): 43 s (bands at 77 k-points) and 53 s (bands at 30 k-points) on 16 vCPUs.", "PBEsol+U DFPT permittivity and Born charges with their ground state (28 atoms, 40 k-points, further k-points of its own for the field's response, spin-polarised): 1.8 min on 16 vCPUs (Intel Xeon).", "phono3py and FourPhonon, phonon Boltzmann transport with three-phonon scattering and randomly sampled four-phonon processes, after a fit of force constants to given forces (28 atoms, 225 three-phonon q-points): 8.1 min on 16 vCPUs (Intel Xeon).", "Together these used 19 vCPU-hours."]}}